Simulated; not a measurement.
{"formula": "EuBi2O4Br", "space_group": "P4/mmm", "property": "refractive index and optical absorption", "method": {"name": "r²SCAN by independent particles, moved to HSE06's gap, without excitons, local fields, phonons or spin–orbit coupling", "program": "dft", "known_error": "We have no test on magnets, and in our tests on 54 other crystals with direct gaps over 1.2 eV, it missed the refractive index measured below the gap by 3% on average."}, "notes": ["Spin–orbit coupling, which is left out, splits a partly filled f shell, and may change the gap and this spectrum markedly.", "The onsets share the error of HSE06's gap. We have no test on trivalent europium, whose empty 4f level may set the gap, and in our tests on three chalcogenides of divalent europium, whose gaps start from 4f levels, HSE06 was 1 to 1.5 eV narrower than the measured gap.", "The remaining notes are on the crystal's structure and ground state.", "r²SCAN puts Eu's filled 4f levels too high, which narrows the gap of a compound of divalent Eu or closes it, and its volume can be 5% too small. It also binds trivalent Eu too weakly, by about 0.6 eV for each Eu atom beyond its usual error, in our test against measurement.", "The ground state's two gaps alone don't show whether spin–orbit coupling has inverted the bands.", "Beside the open 4f shell of trivalent Ce, Eu or Yb, the gap in r²SCAN usually opens at the 4f levels, and was 4 to 8 times too narrow in our tests on five oxides.", "r²SCAN can choose the wrong magnetic order, or give one to a crystal that really has none."], "caution": "Some of these results are doubtful; see the notes after them.", "values": {"refractive_index_at_long_wavelengths": 2.23, "electronic_permittivity": 4.96, "refractive_index_at_589_nm": 2.31, "refractive_index_at_589_nm_by_polarisation": {"across c": 2.35, "along c": 2.25}, "birefringence_at_long_wavelengths": 0.1, "birefringence_at_589_nm": 0.1, "abbe_number": null, "onset_of_direct_absorption_at_1_per_μm_eV": 3.19, "onset_above_band_gap_eV": 0.97, "onset_of_direct_absorption_at_10_per_μm_eV": 3.43, "direct_absorption_at_589_nm_per_μm": 0, "efficiency_of_an_ideal_solar_cell_0.5_μm_thick_by_direct_absorption_percent": 6.6}, "structure": {"cell": {"a": 3.911, "c": 9.298}, "sites": [["Eu", "1a", 0, 0, 0], ["Bi", "2h", 0.5, 0.5, 0.2702], ["O", "4i", 0, 0.5, 0.1534], ["Br", "1b", 0, 0, 0.5]], "relaxed_in": "r²SCAN", "starting_structure": "a measured one from the Crystallography Open Database"}, "ground_state": {"method": "r²SCAN", "program": "dft", "energy_above_hull_meV_per_atom": 0, "magnetic_order": "antiferromagnetic"}, "notes_on_the_results": {"notes": ["Every transition is moved up by 1.48 eV, which makes the least direct gap 2.23 eV, as in HSE06. That is also its band gap.", "The transition across r²SCAN's least direct gap is forbidden or nearly so: its Kane energy 2|p|²/m is under 0.01 eV. No transition at that point up to 3.0 eV higher has a mean Kane energy of 1 eV.", "Direct absorption that is under 1 per μm, but can still matter in a thick piece, begins at the least direct gap of 2.23 eV.", "Some polarisation reaches 1 per μm at 2.45 eV, and each has done so by 3.21 eV. But they don't all reach it at once until 3.36 eV. By axis, it is first reached at 3.24 eV across c and 2.45 eV along c.", "Up to 9 eV, the mean ε₂, smoothed, has peaks of 1.0 at 3.5 eV and 10 at 7.7 eV.", "The mean index rises by 0.0699 from 656 to 486 nm, for an Abbe number of 18.8, which doesn't count, since the crystal absorbs at or near those wavelengths.", "Sunlight (AM1.5G) offers 10.2 mA/cm² above the band gap of 2.23 eV, of which a film 500 nm thick on a mirror, with no reflection at its front, absorbs 3.8. With only the radiative loss of a perfect absorber with that gap, a film's efficiency would be 6.6%. That is as uncertain as the absorption near the edge.", "The shift exceeds the gap that it corrects, so the strength of the absorption near the edge is uncertain. Where that absorption is strong, the index is uncertain too, even at long wavelengths. In a magnet one shift for all transitions is crude, and those within an ion's own shell, which colour many such crystals, are missing. With Bi, spin–orbit coupling could lower the edge by as much as 1.2 eV. If p, d or f levels of Bi form a band edge, spin–orbit coupling mixes them, which can brighten a weak or forbidden transition, though not one that parity forbids, and can shrink the spread between polarisations. r²SCAN misplaces the f levels of Eu, so the transitions from or to them are unreliable.", "The order of its spins splits polarisations that the given structure makes alike, so the spread of the onsets is unsure, and the birefringence may owe something to that order.", "The remaining notes are on the crystal's structure and ground state.", "Its Eu has a moment of about 6 μB, which marks it as trivalent, or nearly so. The real trivalent ion has no moment in its ground state, since its orbital moment, which is left out here, cancels its spin. r²SCAN also puts its one empty majority-spin 4f level at or just above the Fermi level, which closes any real gap or makes it far too narrow."]}, "run_times": {"this_property": ["HSE06 single point with band energies (16 atoms, 32 k-points, bands at 4 k-points, spin-polarised): 26 s on 16 vCPUs (AMD EPYC).", "r²SCAN single point with independent-particle optics, 2 runs (16 atoms, 128 k-points, spin-polarised): 21 s (1 k-point for the optics, 47 empty bands) and 3.6 min (81 empty bands) on 16 vCPUs (AMD EPYC).", "Together these used 71 vCPU-minutes."]}}